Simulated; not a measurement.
{"series": "Exchange of hydroxide, oxide or water for C₄H₆O₆, to give M(IV) with 1 × L-tartrate, at a net charge of −2", "what_changes": "the element M", "about": "These values are gathered from the members' own records, and the series may have further members that aren't given here. A pair of members is compared in the methods that have both. The methods disagree on it if two put it in opposite orders, each by more than any stated margin, and it's otherwise too close to tell if one is within that margin. Signs are counted likewise. A percentage is null where the mean size is within the margin. Agreement between methods doesn't show that they're right.", "quantities": [{"quantity": "log₁₀ K of exchange, with 12 outer waters", "methods_and_checks": ["Single points in def2-TZVPD and SMD water, with any CCSD(T) in a local approximation (DLPNO) and near its basis limit, on B3LYP-D4's structures and vibrations of the lowest forms that a learned potential proposed, at 25 °C. Any CCSD(T) has ωB97M-V's outer waters. All methods share their arrangements, which scatter by about 6 kJ/mol a solute, so small differences between members may be chance. We found too few measured constants of this sort to check it. As a rough guide, this is the check of our binding constants. Against 553 binding constants that were measured, or follow from measured constants, ωB97M-V's values with 12 outer waters were 2.5 powers of ten off on average (50% of their mean size), with a mean error of +1.8.", {"for": ["Ti"], "about": "The local approximation can err more for a metal's oxo ions than for other species. On seven such reactions it was within 0.04 eV of canonical CCSD(T) for four, and off by 1.0, 2.2 and 2.3 powers of ten for the rest, the last being for HMnO₄'s pKa with no outer waters, which it puts at −2.0 against the canonical −4.3 (about 50% off)."}], "members": [{"member": "Si", "note": "[SiO₂(OH)₂]²⁻ + C₄H₆O₆ ⇌ [Si(C₄H₃O₆)(OH)₃]²⁻ + H₂O.", "ωB97M-V": 18.5, "PBE0-D3(BJ)": 15.6, "r²SCAN-D4": 14.3, "CCSD(T)": 18.5}, {"member": "Ti", "note": "[TiO(OH)₄]²⁻ + C₄H₆O₆ ⇌ [Ti(C₄H₃O₆)(OH)₃(H₂O)]²⁻ + H₂O.", "ωB97M-V": 19.2, "PBE0-D3(BJ)": 18.6, "r²SCAN-D4": 18.4}, {"member": "Ge", "note": "[Ge(OH)₆]²⁻ + C₄H₆O₆ ⇌ [Ge(C₄H₃O₆)(OH)₃]²⁻ + 3 H₂O.", "ωB97M-V": 17.4, "PBE0-D3(BJ)": 19.2, "r²SCAN-D4": 14.9, "CCSD(T)": 21.1}, {"member": "Hf", "note": "[Hf(OH)₆]²⁻ + C₄H₆O₆ ⇌ [Hf(C₄H₃O₆)(OH)₃(H₂O)]²⁻ + 2 H₂O. Its record lists a doubt.", "ωB97M-V": 16.6, "PBE0-D3(BJ)": 18.1, "CCSD(T)": 17.3}]}, {"quantity": "log₁₀ K of exchange, with no outer waters", "methods_and_checks": ["Single points in def2-TZVPD and SMD water, with any CCSD(T) in a local approximation (DLPNO) and near its basis limit, on B3LYP-D4's structures and vibrations of the lowest forms that a learned potential proposed, at 25 °C. Each species' form was chosen by ωB97M-V, allowing for outer waters, and so needn't be its lowest without them, or in another method. We found too few measured constants of this sort to check it. As a rough guide, this is the check of our binding constants. Against 553 binding constants that were measured, or follow from measured constants, ωB97M-V's values with no outer waters were 9.3 powers of ten off on average (185% of their mean size), with a mean error of +9.3.", {"for": ["Ti"], "about": "The local approximation can err more for a metal's oxo ions than for other species. On seven such reactions it was within 0.04 eV of canonical CCSD(T) for four, and off by 1.0, 2.2 and 2.3 powers of ten for the rest, the last being for HMnO₄'s pKa with no outer waters, which it puts at −2.0 against the canonical −4.3 (about 50% off)."}], "members": [{"member": "Si", "note": "[SiO₂(OH)₂]²⁻ + C₄H₆O₆ ⇌ [Si(C₄H₃O₆)(OH)₃]²⁻ + H₂O.", "ωB97M-V": 30.2, "PBE0-D3(BJ)": 30.4, "r²SCAN-D4": 30.6, "LC-ωPBE-D3(BJ)": 31.1, "CCSD(T)": 30.2}, {"member": "Ti", "note": "[TiO(OH)₄]²⁻ + C₄H₆O₆ ⇌ [Ti(C₄H₃O₆)(OH)₃(H₂O)]²⁻ + H₂O.", "ωB97M-V": 23.9, "PBE0-D3(BJ)": 24.9, "r²SCAN-D4": 26.1, "LC-ωPBE-D3(BJ)": 24.0}, {"member": "Ge", "note": "[Ge(OH)₆]²⁻ + C₄H₆O₆ ⇌ [Ge(C₄H₃O₆)(OH)₃]²⁻ + 3 H₂O.", "ωB97M-V": 28.7, "PBE0-D3(BJ)": 30.1, "r²SCAN-D4": 28.1, "LC-ωPBE-D3(BJ)": 30.9, "CCSD(T)": 32.4}, {"member": "Hf", "note": "[Hf(OH)₆]²⁻ + C₄H₆O₆ ⇌ [Hf(C₄H₃O₆)(OH)₃(H₂O)]²⁻ + 2 H₂O. Its record lists a doubt.", "ωB97M-V": 22.8, "PBE0-D3(BJ)": 24.4, "r²SCAN-D4": 23.8, "LC-ωPBE-D3(BJ)": 23.6, "CCSD(T)": 23.4}]}, {"quantity": "the product's shortest bond from the centre to that ligand, in Å", "methods_and_checks": ["B3LYP-D4 in C-PCM water, with no outer waters. Each species' form was chosen by ωB97M-V, allowing for outer waters, and so needn't be its lowest without them, or in another method."], "members": [{"member": "Si", "note": "In [Si(C₄H₃O₆)(OH)₃]²⁻.", "B3LYP-D4": 1.68}, {"member": "Ti", "note": "In [Ti(C₄H₃O₆)(OH)₃(H₂O)]²⁻.", "B3LYP-D4": 1.905}, {"member": "Ge", "note": "In [Ge(C₄H₃O₆)(OH)₃]²⁻.", "B3LYP-D4": 1.817}, {"member": "Hf", "note": "In [Hf(C₄H₃O₆)(OH)₃(H₂O)]²⁻.", "B3LYP-D4": 2.068}]}]}